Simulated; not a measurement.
{"film": "amorphous InGaZnO₄", "defect": "one added H", "method": "Plane-wave PAW DFT in VASP 6.6.1, with the potentials In_d, Ga_d_GW, Zn, O and H, at 450 eV, in a periodic amorphous cell of about 72 metal atoms, made self-consistent at the one k-point (¼, ¼, ¼). Each run begins with a rough one in PBEsol, which in a charged cell gives a BRMIX warning, as it starts from neutral atoms. Every run is a single point at a structure that r²SCAN relaxed in our DFT code, in a cell that a learned potential had quenched. A defect's structure is a minimum from a search about one site. It needn't be the lowest there, nor its charge the stable one. The cell has one defect for about 100 O, and a uniform background cancels any charge. Its O are matched to the perfect film's by the least movement, which also names any vacant site, and a distance from the defect is from the nearest of that site and its H. r²SCAN and LAK are meta-GGAs, and HSE06 is a screened hybrid. A shift is a core electron's binding energy, as XPS sees it, less its element's mean in the perfect cell. An initial-state shift has no hole, and is that of the depth of r²SCAN's 1s level, for the metals too. A shift with the hole comes from the cost in total energy of taking an electron from one atom's O 1s, In 3d, Ga 2p or Zn 2p shell and out of the cell, while the valence electrons relax, without spin, and the atoms and the other core electrons are held. That cost less the 1s level's depth is set against its mean over eight O, or two atoms of that metal, drawn at random from the perfect cell, and the difference is added to the initial-state shift. A defect's cell is aligned with the perfect one on the levels of the half of the atoms that lie furthest from the defect. The atoms described are any hydroxyl's O, the nearest metal to any H on metal and, where electrons are trapped, the nearby metal or pair of metals whose spheres gain most s electrons in r²SCAN. Beside an H, those must also match the metals that hold the electrons in our DFT code. If that leaves no O or no metal, the most changed one is added, which is that within 4 Å whose 1s level the defect moves most, up or down. In, Ga and Zn count as bonded to O within 2.65, 2.35 and 2.5 Å, and to H within 2.45, 2.2 and 2.25, and H to O within 1.3.", "film's_making": "The film is modelled by 8 cubic, periodic and stoichiometric cells of 168 atoms, with no surface and no hydrogen of their own. A learned potential cooled each from a melt, at 10 K/ps from 1,900 to 700 K, at no pressure. r²SCAN relaxed the cells to zero pressure, though a cube keeps a shear stress of about 1 GPa, and aged them: it put a vacancy (neutral, and +2) or a proton at each O, or a hydride beside each metal atom, relaxed, undid that and relaxed again, and kept any form that was over 0.04 eV lower with no O–O or metal–metal bond. A wider search can still find lower ones. A sputtered or ALD film isn't made so, and its structure may differ.", "known_errors": "An initial-state shift can have the wrong sign beside a defect: in our first 450 or so defects, r²SCAN's hole added 0.4 to 1.0 eV at a hydroxyl, and took 0.3 to 1.0 eV from a metal with trapped electrons, 0.2 ± 0.1 from a hydride's metal and 0.1 ± 0.2 from an O beside a vacancy. Beside a charged defect that was alone, with no free carriers, the shifts would be roughly 0.2 eV higher for each positive charge and lower for each negative one, which can be 100% of them, and that isn't added. The few drawn atoms leave the zero of the shifts with a hole unsure by about 0.04 eV, or 8% of a shift of 0.5 eV. In five defects' cells, a cutoff of 600 eV or four k-points moved r²SCAN's shifts by at most 0.01 eV, or 2% of their mean size. Between gases, such shifts were within about 5% of those of PySCF with all electrons, though each metal had only two or three gases. No larger cell was tried, and no second code has repeated a film.", "lab_check": "Against hydroxyls' measured O 1s shifts in eight crystalline hydroxides and oxyhydroxides, r²SCAN's were 14% (0.16 eV) off on average, mostly too small, which passes our bar of 25%. LAK's and HSE06's were 12% off. In amorphous InGaZnO₄, ZnGa₂O₄ and ZnAl₂O₄, seven separations of O 1s from a metal's line, less the same in that metal's own oxide, were 92% (0.23 eV) off in r²SCAN, which misses that bar, though the sources themselves scatter by 0.1 to 0.3 eV. The shifts of metal–metal bonds in GaSe and InSe had the right sign and were 33% too small, but are too few for a test. No shift at a vacancy or a hydride was checked.", "series": "XPS shifts: added H atoms in amorphous InGaZnO₄", "cell": {"name": "cell 8, site 101, from a later search", "atoms_with_no_defect": "In24 Ga24 Zn24 O96", "side_Å": 12.92, "film's_density_g/cm³": 5.84}, "charge": "+1", "hydrogen_is": "a hydroxyl", "atoms_within_4_Å_of_the_defect_or_described_below,_by_their_numbers_in_this_cell,_xyz_in_Å": "H 168: 0.00 0.00 0.00; O 80: -0.84 -0.07 -0.48; O 147: 0.65 -2.45 -0.32; Ga 40: -2.40 -0.08 1.11; O 143: -0.34 2.60 0.50; In 20: -1.43 1.96 -1.16; O 101: -1.20 0.40 2.38; In 22: -1.18 -2.10 -1.28; Ga 28: 2.22 -1.79 -1.03; O 150: 1.70 -0.94 2.51; O 125: 1.29 -1.29 -2.62; O 78: 0.23 1.74 -2.72; O 162: 3.21 -0.41 -0.25; O 119: -2.76 -1.78 0.38; O 74: -3.13 1.13 -0.14; Zn 59: -0.67 2.31 2.41; Ga 46: 3.14 -0.28 1.61; In 21: 1.26 -2.86 1.70; Ga 32: 1.05 0.26 -3.49; Ga 34: 1.10 3.56 -0.01; O 114: 2.48 2.68 -0.88; O 100: -2.57 -1.23 -2.57; Zn 69: -0.83 -1.08 3.64; O 115: -0.64 -2.88 2.65", "about_this_form": ["The perfect film here is a lower form of the cell, to which the search for this defect led, though the drawn atoms are the first form's.", "The film doesn't go back once this defect is undone, so its changes include a lasting rearrangement."], "atoms": [{"line": "O 1s of atom 80", "is": "a hydroxyl's O", "neighbours_(and_how_many_O_each_metal_has)": "In at 2.21 Å (6 O), In at 2.22 Å (6 O), Ga at 2.23 Å (5 O); H at 0.965 Å", "from_the_defect_Å": 0.96, "in_the_perfect_film": "Ga at 1.86 Å (4 O), In at 2.06 Å (5 O), In at 2.21 Å (6 O)", "moved_from_there_Å": 0.25, "initial-state_shift_in_r²SCAN_eV": 0.38, "of_which_the_change_from_the_perfect_film_eV": 0.91, "shift_with_the_hole_eV": {"r²SCAN": 1.1, "LAK": 1.22, "HSE06": 1.09}}, {"line": "Ga 2p of atom 32", "is": "the most changed metal within 4 Å", "neighbours": "O at 1.80, 1.82, 1.86 and 1.89 Å; nearest metal Zn at 2.90 Å", "from_the_defect_Å": 3.65, "in_the_perfect_film": "O at 1.82, 1.83, 1.86 and 1.86 Å; nearest metal Zn at 2.97 Å", "moved_from_there_Å": 0.08, "initial-state_shift_in_r²SCAN_eV": -0.15, "of_which_the_change_from_the_perfect_film_eV": -0.33, "shift_with_the_hole_eV": {"r²SCAN": -0.08, "LAK": -0.13, "HSE06": -0.08}}], "other_atoms_within_4_Å": {"columns": "the atom (and its neighbours), its distance from the defect in Å, its initial-state shift in r²SCAN, and the change in that from the perfect film, in eV", "rows": ["O 147 (In2Ga) 2.56 -0.11 0.05", "Ga 40 (5 O, was 4 O) 2.65 -0.23 0.03", "O 143 (InGaZn) 2.67 -0.14 -0.07", "In 20 (6 O) 2.69 -0.11 0.04", "O 101 (GaZn2) 2.70 -0.56 -0.10", "In 22 (6 O, was 5 O) 2.73 0.26 0.09", "Ga 28 (5 O) 3.03 0.31 -0.18", "O 150 (InGaZn) 3.17 -0.07 -0.09", "O 125 (Ga2Zn, was InGa2Zn) 3.20 0.23 -0.59", "O 78 (In2GaZn) 3.23 0.14 -0.21", "O 162 (InGa2) 3.24 0.44 -0.12", "O 119 (In2Ga2, was InGa2) 3.31 0.29 -0.15", "O 74 (In3Ga, was In2Ga) 3.33 -0.19 0.23", "Zn 59 (4 O) 3.40 -0.09 -0.12", "Ga 46 (4 O) 3.54 -0.06 -0.04", "In 21 (6 O) 3.56 -0.56 -0.17", "Ga 34 (4 O) 3.73 -0.20 -0.07", "O 114 (Ga2Zn) 3.76 0.20 -0.07", "O 100 (In2Ga) 3.84 -0.14 -0.09", "Zn 69 (5 O) 3.89 -0.19 0.00", "O 115 (In3Zn) 3.96 -0.15 -0.03"]}, "initial-state_shifts_in_r²SCAN_of_the_cell's_95_O_other_than_a_hydroxyl's": {"mean_change_from_the_perfect_film_of_the_12_within_4_Å_eV": -0.1, "greatest_eV": {"here": 0.86, "at_the_same_sites_in_the_perfect_film": 0.99}, "number_over_+0.8_eV": {"here": 1, "at_the_same_sites_in_the_perfect_film": 3}}, "rough_addition_to_the_shifts_beside_the_defect_if_it_were_alone,_with_no_background_or_free_carriers,_as_a_point_charge_in_the_film's_calculated_static_permittivity_eV": 0.2, "mean_seconds_for_one_hole_on_16_vCPUs,_with_the_last_two_starting_from_r²SCAN's_orbitals": {"the start in PBEsol": 298, "r²SCAN": 558, "LAK": 628, "HSE06": 3082}, "run_times": ["r²SCAN ground state, with core levels and field gradients, in VASP, 2 runs (168 to 169 atoms): 638 to 676 s each on 16 vCPUs (AMD EPYC).", "single points with a core hole in r²SCAN, then LAK, then HSE06, in VASP, 2 runs (169 atoms): 3,746 to 5,392 s each on 16 vCPUs (AMD EPYC).", "LAK ground state, with core levels and field gradients, in VASP (169 atoms): 559 s on 16 vCPUs (AMD EPYC).", "HSE06 ground state, with core levels and field gradients, in VASP (169 atoms): 3,184 s on 16 vCPUs (Intel Xeon)."]}